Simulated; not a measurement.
{"formula": "AlVO4", "space_group": "C2/m", "property": "point defect", "of": {"defect": "Si on Al's site"}, "method": {"name": "r²SCAN supercell at one k-point, searched from several starting structures in PBEsol, relaxed in VASP, given its energies by single points in our DFT code, corrected for its size, and set against HSE06's band edges", "program": "VASP 6.6.1 for the supercells' structures, with our DFT code for their energies, our DFT code for the band edges and the permittivity, and pydefect 0.10.1 for the correction", "known_error": "Twenty donors' levels were 0.15 eV from measured ones on average, but the seven deeper than 0.1 eV were 0.4 off and the worst 1.4; formation energies were 0.5 eV off for Schottky and Frenkel pairs, nearly all in halides, and a like calculation of neutral oxygen vacancies was 0.8 eV off. All those tests but the oxygen vacancies' had VASP's energies for the supercells, and not our DFT code's. The cells weren't relaxed again in our DFT code, which would usually change the energies only slightly. A capture's relaxation and emission peak are more sensitive to that."}, "notes": ["Charges from +1 to −1 were calculated, in a supercell of 96 atoms whose images lie 9.6 Å apart. There, at one mean-value k-point, away from Γ, VASP relaxed ten defect structures with PBEsol, and then, with r²SCAN, the best at each charge that the defect held. A relaxation stops, often at its first step in the second functional, once it is predicted to gain under 4 meV more in the first or 8 meV in the second, and that gain is counted. One that runs out of steps may have up to 50 meV left. The size correction (after Kumagai and Oba) uses a static permittivity of 11 to 32 by axis.", "Only the nearest neighbours are listed, so longer bonds may be left out. In such a compound of V, HSE06's gap may be too wide as well as too narrow, and the levels' depths err with it. The edges' error also passes into the formation energies of charged states, and of those with a shallow or localised carrier.", "The remaining notes are on the crystal's structure and ground state.", "In our tests on thirteen oxides of pentavalent V, the gap in r²SCAN was from 13% narrower than the measured one to 30% wider, and more often wider."], "caution": "Some of these results are doubtful; see the notes after them.", "values": {"host_band_gap_eV": 3.87, "stable_charges": [1, 0], "further_charges_may_be_stable": true, "transition_levels": [{"charges": "+1/0", "above_valence_band_eV": 3.06, "below_conduction_band_eV": 0.82, "kind": "electron localised at the defect"}], "formation_energy_with_fermi_level_at_valence_band_top_eV": {"+1": -2.08, "0": 0.98}, "formation_energy_with_fermi_level_in_mid_gap_eV": -0.14, "growth_for_these_energies": {"favours_the_defect": "most", "chemical_potentials_from_elements_at_0_K_eV": {"Si": -5.56, "Al": -5.67}, "in_equilibrium_with": ["solid SiO₂ from the Materials Project", "solid V₆O₁₃ from the Materials Project", "solid Al₂SiO₅ from the Materials Project"]}, "unpaired_electrons": {"+1": 0, "0": 1}, "capture_of_a_carrier": {"charge_before": 0, "captures": "hole", "zero_phonon_line_eV": 3.06, "relaxation_energy_eV": 0.73, "mean_phonon_energy_meV": 92, "huang_rhys_factor": 7.9, "classical_barrier_to_nonradiative_capture_eV": 1.87, "emission_peak_if_radiative_eV": 2.33, "emission_width_at_300_K_eV": 0.62}}, "structure": {"cell": {"a": 11.665, "b": 3.601, "c": 6.372, "beta": 107.87}, "sites": [["Al", "4i", 0.2053, 0, 0.3179], ["V", "4i", 0.1012, 0, 0.7386], ["O", "4i", 0.0515, 0, 0.3465], ["O", "4i", 0.1405, 0, 0.0088], ["O", "4i", 0.2616, 0, 0.6476], ["O", "4i", 0.3667, 0, 0.3027]], "relaxed_in": "r²SCAN", "starting_structure": "a calculated one from the Alexandria database"}, "ground_state": {"method": "r²SCAN", "program": "our DFT code", "energy_above_hull_meV_per_atom": 11, "magnetic_order": "none"}, "notes_on_the_results": {"notes": ["Aligned by the mean electrostatic potential, HSE06's valence-band top lies 0.72 eV below r²SCAN's, and its conduction-band bottom 0.48 eV above r²SCAN's, whose gap is 2.68 eV with the supercell's settings. Unless it is said below, a deep level stays put while those edges move, so its depth changes by that edge's shift.", "The formation energies and levels are from single points in our DFT code with r²SCAN, at the same k-point, on the structures that VASP relaxed: the perfect cell's and the defect's at a charge of +1, and also as the trapped electron distorts it. The elements' energies are our DFT code's too, as the chemical potentials are. The structures, the spins, the orbitals that decide which states count and the relaxation that follows a capture are VASP's. So are r²SCAN's own gap and band edges above, and the energy by which the perfect crystal traps a carrier, which therefore compares only roughly with the energies here.", "At the level (+1/0) the electron is localised on a single V (one with 6 O neighbours). Its energy is taken from the orbital that it fills, in the distorted cell with that orbital empty, since r²SCAN would spread it out, and moves with the conduction-band bottom from r²SCAN to HSE06. It isn't known whether the defect can turn negative, since no starting structure put a second electron into the first one's distortion.", "At a charge of +1, it has 6 O at 1.77 to 1.88 Å, where Al had 6 O at 1.84 to 2.00 Å. At a charge of 0 the defect has the localised electron. 76% of its orbital is on one V, with 8% on one O nearby. The V's 6 bonds to O, of 1.65 to 2.33 Å, change by between −0.05 and +0.12 Å.", "At a charge of 0 the defect can capture a hole from the valence-band top, which frees 3.06 eV. The atoms then move, by 1.2 amu^½ Å in mass-weighted distance, and give 0.73 eV to phonons, so the emission peaks at 2.33 eV. Of that relaxation, 0.25 eV is the correction for the cell's size, mostly for the ions' polarisation beyond it. The motion and its forces are only those within the cell. By the forces that set off that motion, the phonons' mean energy is 92 meV, and so the Huang–Rhys factor is 7.9. That makes the band 0.61 eV wide at half its height in the cold, and 0.62 eV at 300 K. The two states' parabolas cross 1.9 eV up, which is the classical barrier to capture without light. Any error in HSE06's gap passes into these energies. Stiff modes rule the phonons' mean energy, so the Huang–Rhys factor is a lower bound. The hole is taken from its band's edge, though by this method it first traps itself in this crystal, by 0.50 eV, which would lower the zero-phonon line by as much. In our tests in GaN, this method's emission peaks were 0.15 to 0.9 eV too low.", "At a charge of −1 the extra electrons spread widely from each of the search's usual starting structures that settled in PBEsol, whose conduction band lies too low. A DX centre isn't ruled out.", "By this method an electron also traps itself in the perfect crystal, by 0.48 eV, so no more than the rest of its depth binds it to the defect.", "O₂ is taken as no richer than at 1000 K and 1 bar, and all else is at 0 K. With the Fermi level less than 2.08 eV above the valence-band top its energy is below zero, so it would form until it had pushed the Fermi level back.", "The remaining notes are on the crystal's structure and ground state.", "The crystal lies 11 meV per atom above another structure of this formula, one from the Materials Project in space group P-1."]}, "run_times": {"this_property": ["Our DFT code, r²SCAN single point (12 atoms, 80 k-points): 7 s on 4 vCPUs (Intel Xeon).", "Our DFT code, HSE06 single point with band energies (12 atoms, 80 k-points, bands at 8 k-points): 76 s on 16 vCPUs (Intel Xeon).", "Our DFT code, r²SCAN single point with band energies (12 atoms, 196 k-points, bands at 4 k-points): 13 s on 4 vCPUs (Intel Xeon).", "Our DFT code, r²SCAN DFPT Γ-point phonons, permittivity and Born charges with their ground state (12 atoms, 120 k-points, further k-points of its own for the field's response): 20 s on 16 vCPUs (AMD EPYC).", "pydefect, finite-size charge corrections, 18 runs: 2 to 4 s each on 4 vCPUs, summing to 49 s.", "Our DFT code, r²SCAN single point, 3 runs (96 atoms, 1 k-point): from 24 s (charged cell) to 39 s on 4 vCPUs (Intel Xeon), summing to 88 s.", "Our DFT code, r²SCAN single point with band energies (12 atoms, 196 k-points, bands at 18 k-points): 26 s on 4 vCPUs (Intel Xeon).", "Its runs, timed or not, include those on the perfect crystal, and any on an element, but not those behind its hull of competing phases."]}}